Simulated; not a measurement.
{"formula": "CoTc2O8", "space_group": "P-3m1", "property": "magnetic ordering temperature, exchange couplings and magnons", "method": {"name": "r²SCAN+U+rVV10 (U = 2.3 eV on Co) fit to collinear orders' energies, with a classical Monte Carlo", "program": "The DFT code and UppASD 6.0.2", "known_error": "On oxides and fluorides with a U it was mostly too low, and came within a quarter of the measured ordering temperature for 7 of 9 in our first test but only 1 of 11 in a second, where it gave 0.1 to 2 times the measured one, and it was far too high for a ferromagnetic iodide."}, "notes": ["These values belong to the calculated collinear order, which may well not be the real one, and another order would have others.", "The couplings are from the energies of collinear orders, with the relaxed crystal held. 6 runs were made, in cells of up to 22 atoms. The k-meshes have 36 points.", "They are fitted to E = −Σ J e·e over pairs of unit vectors, so a positive J favours parallel spins. There are 3 couplings, out to 8.2 Å, which take in those of longer bonds. They have as many terms as there are energies, so nothing tests the fit.", "The model leaves out anisotropy, which can hold a collinear order against a small gain.", "The Curie–Weiss temperature is much rougher than an ordering temperature, and can have the wrong sign where couplings compete.", "A coupling's neighbours are the number of such pairs that an atom of its first site has, on average.", "With the same couplings, quantum spins S would have mean-field and Curie–Weiss temperatures (S + 1)/S times as large as these classical ones.", "With a U the couplings and magnons may still be too strong. Classical spins order too low, which can hide that in the temperature.", "The remaining notes are on the crystal's structure and ground state.", "In our tests on oxides, the gap in r²SCAN with a U missed measured ones by 0.5 eV on average, and was about as often too wide as too narrow.", "r²SCAN+U+rVV10 can choose the wrong magnetic order, or give one to a crystal that really has none."], "caution": "Some of these results are doubtful; see the notes after them.", "values": {"curie_temperature_K": null, "mean_field_temperature_K": null, "curie_weiss_temperature_K": 18, "model_keeps_the_order": false, "magnon_bandwidth_meV": null, "mean_spins_with_what_they_induce_μB": {"Co": 3.0}, "chief_couplings": [{"pair": "Co–Co", "distance_Å": 5.71, "neighbours": 6, "J_meV": 0.78}, {"pair": "Co–Co", "distance_Å": 5.86, "neighbours": 2, "J_meV": 0.0}, {"pair": "Co–Co", "distance_Å": 8.18, "neighbours": 12, "J_meV": 0.0}]}, "structure": {"cell": {"a": 5.711, "c": 5.859}, "sites": [["Co", "1a", 0, 0, 0], ["Tc", "2d", "1/3", "2/3", 0.2927], ["O", "2d", "1/3", "2/3", 0.5813], ["O", "6i", 0.1692, 0.8308, 0.1964]], "relaxed_in": "r²SCAN+U+rVV10 (U = 2.3 eV on Co)", "starting_structure": "a guess, made by putting other elements into another crystal's structure, and relaxing or resizing it with learned potentials"}, "ground_state": {"method": "r²SCAN+U+rVV10", "program": "dft", "energy_above_hull_meV_per_atom": 0, "magnetic_order": "ferromagnetic", "kind_of_order_is_decided_in_this_method": false}, "notes_on_the_results": {"notes": ["All of one atom's couplings add up to: Co +4.65 meV.", "Cooled in UppASD, the model ends in another collinear order, 0.06 meV per spin below this order. That gain is 2.3% of the cooled state's energy. In that state the Co–Co pairs at 5.86 Å that are parallel in this order have a mean cosine of −1.00, and the Co–Co pairs at 8.18 Å that are parallel in this order have a mean cosine of −1.00.", "In a classical Monte Carlo (UppASD) the cooled state orders at 11 K, against 18 K in mean field. Since that state isn't the collinear order that was calculated, neither of its temperatures is given as a value.", "The remaining notes are on the crystal's structure and ground state.", "The magnetic order is undecided, since the lowest states are too close to rank with confidence.", "The gap depends on the order: in r²SCAN+U+rVV10 and on the same k-points, another state, with opposed spins and no net moment, has a gap that is 0.06 eV wider."]}, "run_times": {"this_property": ["r²SCAN+U+rVV10 single point, 4 runs (22 atoms, 36 k-points, spin-polarised): 7 to 14 s each on 16 vCPUs (Intel Xeon), summing to 43 s.", "r²SCAN+U+rVV10 single point, 2 runs (22 atoms, 36 k-points, spin-polarised): 12 to 14 s each on 4 vCPUs (Intel Xeon).", "UppASD, classical Heisenberg Monte Carlo temperature scan with the model's ground state (1 spin and 10 couplings per cell, supercells of some thousands of spins): 46 s on 16 vCPUs (AMD EPYC).", "Together these used 25 vCPU-minutes."]}}